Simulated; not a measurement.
{"defect": "a dangling bond on C, backed by three Si", "passivant": "SH", "place": "1.1 Å into the 4H-SiC from interface 2, the C face, (000-1), of 4H-SiC under Al₂O₃", "stack": "Al₂O₃ on 4H-SiC(0001)", "series": ["one dangling bond's passivants (at H172, a dangling bond on C, backed by three Si) in a stack of Al₂O₃ on 4H-SiC(0001), by the passivant", "SH on the dangling bonds in a stack of Al₂O₃ on 4H-SiC(0001)"], "model": "The clean cell has 285 atoms and is 11.1 × 11.1 Å in the plane. It repeats 12 Å of 4H-SiC and 12 Å of amorphous Al₂O₃, with no vacuum. The cell is a periodic stack of 12 Å of 4H-SiC(0001), at its own r²SCAN lattice in the plane, and 12 Å of amorphous Al₂O₃, of about 3.1 g/cm³. The channel's two faces have 13 Si–O, 7 C–Al, 6 C–O, 2 C–H and 2 Si–H bonds. The film has just enough oxygen to close every shell. The learned potentials NEP89 and PET-MAD melted the film and cooled it over about 90 ps, with restraints that kept the faces' chosen bonds, the layers and a small dipole, and kept it from crystallising. It was chosen from several such quenches for a clean gap and a weak field in the channel, in r²SCAN. r²SCAN made and undid 12 defects in it, to let it settle, and relaxed its atoms and its period. A real interface has many local structures, and this is only one model. The disorder of so small a cell leaves a built-in field of about 0.9 V/nm in the film, in HSE06, which shifts its levels with depth.", "method": "Plane-wave PAW DFT in our DFT code, with waves that fade out about a cutoff of 510 eV and end at 561, the one k-point (¼, ¼, ¼) and 0.01 eV of Gaussian smearing. The meta-GGA r²SCAN and the screened hybrid HSE06 each relaxed all the atoms, at a fixed lattice. The learned potential PET-MAD, which knows no charge, relaxed 12 starts of the bare defect and 56 with the passivant, and proposed their forms. Rough neutral single points, and then the relaxed states' orbitals, suggested which charges could be stable with the Fermi level between about -1.6 and 3.2 eV on HSE06's scale below. No charge past ±4 was tried, nor past ±2 in a cell that differs from the clean one only by an O atom or an added H. r²SCAN relaxed the likeliest forms, and any that were built by rule, with the charge +1, 0 or −1 when bare and +2, +1, 0, −1 or −2 with the passivant. In each charge that the passivated one held, it also relaxed any new form among the lowest two that another learned potential found from those forms and 32 or more distortions. For the passivated defect that search had two rounds, whose starts and forms are counted together, repeats included. The second had more and other distortions, and handed up to twice as many forms to r²SCAN. HSE06 relaxed the lowest of them, and further starts. Each charge's lowest state was then solved again with a free spin and a search for lower electronic states. A charge counts only if it stays at the defect, and its periodic images are removed by this study's own solution of Komsa and Pasquarello's model for layered dielectrics. The single points are only of the charges that HSE06 holds. So small a cell can't show a shallow level. A layer's band edges are calculated apart, in the same functional on a k-mesh, and lined up by the potential at its inner atoms. They are the bulk material's, and lack a thin layer's confinement, though a monolayer's are those of the lone sheet. A crystal's have r²SCAN's shift from spin–orbit coupling, which nothing else has, and a glass's lie in the tails of its bands. No energy has vibrations or temperature.", "known_errors": "Against 10 measured activation energies of H₂'s reaction with dangling bonds and of the H's loss, with zero-point terms, HSE06 was 0.35 eV off on average (16% of their size). That missed our marks, but beat predicting no change between like cases. The others' mean misses were: HISS 0.36 eV (17%), r²SCAN 0.39 eV (18%). At the Si and Ge of a channel, its barriers counted from H₂ in the gas were on average 0.33 eV too low (21%), and its energies to free an H atom 0.48 eV too high (18%). Some of the measured barriers count from H₂ dissolved in the oxide, which could move that first error by 0.1 eV (6%) either way. Those are all in Si, SiGe, SiC or SiO₂, and no other material's, passivant's or step's energy was checked. r²SCAN's anharmonic X–H stretches were on average 2.6% from 12 measured ones, some of them on free surfaces. That failed our check, as it did no better between like cases than predicting no change. Against 10 measured levels of dangling bonds at Si and SiC under SiO₂, HSE06 was 0.58 eV off on average (28% of the gap). That failed our check, as it did no better between like cases than predicting no change. On Si its +1/0 levels were on average 0.31 eV too low (28%), and its 0/−1 levels 0.13 eV too high (12%). On SiC those of a C adatom over a second-layer C, which may not be the measured centre, were 2.01 eV too high (62%). On the hollow site, which was tried afterwards, its +1/0 level was 0.43 eV too low (13%), and its 0/−1 level 0.92 eV too high (28%). Against 46 measured levels of main-group defects in bulk crystals, placed in the middle of such stacks' channels, HSE06 gave a value for 43, and was 0.13 eV off on average (7% of the gap). That missed our marks, but beat predicting no change between like cases. Against 24 measured levels of transition metals placed likewise, HSE06 was 0.18 eV off on average (13% of the gap). That passed our check. Against 9 measured levels in insulators, which are less surely assigned, HSE06 gave a value for 7, and was 0.54 eV off on average (8% of the insulator's calculated gap), mostly too low. That missed our marks, but beat predicting no change between like cases. Against 36 measured valence offsets at insulators, HSE06 was 0.73 eV off on average (36% of their size), mostly too low. That missed our marks, but beat predicting no change between like cases. HSE06's isotropic hyperfine couplings were a median of 22% from 9 measured ones. That missed our marks, but beat predicting no change between like cases. This stack's HSE06 barrier for holes from 4H-SiC into amorphous Al₂O₃, at its (0001) face, is 0.25 eV (14%) under one laboratory's measurement. This stack's HSE06 barrier for electrons from 4H-SiC into amorphous Al₂O₃, at its (0001) face, is 0.89 eV (57%) under one laboratory's measurement. A 4×4 k-mesh moved r²SCAN's formation energies of seven defects by up to 0.03 eV (about 1%) in a stack on Si that is 12 Å wide, and a Si vacancy's by 0.18 eV (about 5%) in one of 11 Å. The search for forms had one round unless the method says two, and it can miss a lower one, above all in a glass. After one round, a harder search put some charge over 0.1 eV lower in r²SCAN in 18 of 70 random defects, by 0.55 eV on average (19% of those formation energies) and up to 1.3. After two, a third round did so in 8 of 50 others, by 0.47 eV on average (23% of those formation energies) and up to 1.0. A state with fewer than two unpaired electrons had our DFT code's light search for lower electronic states, and its standard one lowered none of 180 such states. In 139 defects, VASP's r²SCAN levels on the same structures differed by 0.02 eV on average (0.8% of the first layer's HSE06 gap). In 73 cases drawn at random, a wider search from another seed found a passivated form over 0.1 eV lower in r²SCAN for 21, by up to 3.44 eV (74% of its binding energy). In 69 cases, VASP's r²SCAN binding energy on the same structures differed by 0.03 eV on average (0.5%).", "notes": ["The stack was built round an H atom at this site, so a larger passivant may have less room than one that was there as the insulator grew.", "In each charge the search preferred forms in which the passivant stays as a cap on that atom. One with other bonds can be lower.", "In HSE06 the passivant isn't only a cap, as it also bonds to other atoms: in charge 0, Al193 and Al249. Such a charge's energies aren't those of one bond.", "In HSE06's charge −1 the group has come apart, as H287 has left it.", "In HSE06's charge −1 the passivant has left the defect's own atoms, and bonds to Al193, O256 and Al261.", "In HSE06's charge −2 the group has come apart, as H287 has left it.", "In HSE06's charge −2 the passivant has left the defect's own atoms, and bonds to Al193, O256, Al261 and Al280.", "Where a charge has rebonded, that goes into its binding and reaction energies too.", "In HSE06 the conduction band of amorphous Al₂O₃ reaches into the gap of 4H-SiC, to 2.97 eV, so a level or a Fermi level over that lies in that band.", "Bare: At a level outside the gap of 4H-SiC, one of the two charges would in time give its carrier to those bands. It stays at the defect here, since this thin cell's gap is wider or its own atoms hold it.", "With the passivant: In HSE06's charge −1 and −2 every held start rebonded, so that the defect left the site at which it was made, or spread into the glass. A level to a charge that stayed includes that rearrangement, which needn't be undone when the carrier returns.", "With the passivant: In r²SCAN charge 0 lies 0.11 eV lower, by its relaxation alone, once the defect has moved to a site nearby, which isn't counted here.", "With the passivant: The defect may have further levels in its own layer's wider gap, since a charge whose orbital lies in the bands of 4H-SiC can't be kept on it here.", "With the passivant: A level within about 1 eV of an edge of amorphous Al₂O₃ may be that of a carrier which the glass traps by itself, beside the defect.", "With the passivant: In charge 0 it lies 0.0 Å into the amorphous Al₂O₃ from interface 2, the C face, (000-1), of 4H-SiC under Al₂O₃.", "With the passivant: In charge −1 it lies 0.9 Å into the amorphous Al₂O₃ from interface 2, the C face, (000-1), of 4H-SiC under Al₂O₃.", "With the passivant: In charge −2 it lies 0.4 Å into the amorphous Al₂O₃ from interface 2, the C face, (000-1), of 4H-SiC under Al₂O₃."], "conventions": "Edges, levels and orbitals count from each functional's own valence edge of 4H-SiC, where that layer comes nearest to the bare defect. A built-in field makes that edge vary with depth, which moves any energy that changes the charge. A binding energy is what it takes to remove the passivant, and a reaction energy is negative where passivation gives energy off. A solid element has its r²SCAN structure, a dense k-mesh, and no spin unless it's Cr, Mn, Fe, Co or Ni. An energy at an edge or at mid-gap has the Fermi level there in 4H-SiC, and each defect in its lowest held charge. Atoms keep their numbers in the clean stack, added ones follow those, and z runs across the layers. Each near atom is at its periodic image nearest the defect, so a bond may cross the cell's edge. An IAO charge is an atom's charge in our DFT code's intrinsic atomic orbitals.", "band_edges_eV": {"HSE06": {"4H-SiC": {"valence": 0.0, "conduction": 3.13}, "amorphous Al₂O₃": {"valence": -2.47, "conduction": 2.97}}, "HISS": {"4H-SiC": {"valence": 0.0, "conduction": 3.67}, "amorphous Al₂O₃": {"valence": -2.8, "conduction": 3.71}}, "TASK": {"4H-SiC": {"valence": 0.0, "conduction": 2.96}, "amorphous Al₂O₃": {"valence": -2.29, "conduction": 3.83}}, "r²SCAN": {"4H-SiC": {"valence": 0.0, "conduction": 2.6}, "amorphous Al₂O₃": {"valence": -2.04, "conduction": 2.34}}, "G₀W₀ from HSE06, in the bulk crystal, on HSE06's scale, with no like correction to the defect's levels": {"known_error": "G₀W₀'s edges aren't shown to be better than the hybrids'. It has no vertex terms or vibrations, its gap of Si is 1.41 eV, or 26% over the 1.12 measured at room temperature, and a start from r²SCAN made seven crystals' gaps 6 to 15% narrower.", "4H-SiC": {"valence": -0.68, "conduction": 3.01}}}, "binding_energy_eV": {"against a free SH radical": {"with both in charge 0": {"HSE06": -0.15, "HISS": -0.28, "r²SCAN": -0.2}, "with both in charge −1": {"HSE06": -1.2, "HISS": -1.0, "r²SCAN": -1.25}, "at the valence edge": {"HSE06": -0.15, "HISS": -0.28, "r²SCAN": -0.2}, "at mid-gap": {"HSE06": -0.46, "HISS": -0.41, "r²SCAN": -0.57}}}, "reaction_energy_at_mid-gap_eV": {"exchanging atoms with orthorhombic S₈ and H₂ molecules": {"HSE06": 1.8, "HISS": 1.64, "r²SCAN": 2.01}, "from H₂S, giving off 1/2 H₂": {"HSE06": 2.23, "HISS": 2.14, "r²SCAN": 2.29}}, "effect on the gap of 4H-SiC": {"bare, it has a deep level in the gap; with the passivant, it has a deep level in the gap, with a charge that has rebonded": ["HSE06", "HISS", "TASK", "r²SCAN"]}, "lowest_held_charges_as_the_Fermi_level_rises_through_that_gap": {"bare": {"HSE06": ["0", "−1"], "HISS": ["0", "−1"], "TASK": ["0", "−1"], "r²SCAN": ["0", "−1"]}, "passivated": {"HSE06": ["0", "−1", "−2"], "HISS": ["0", "−1", "−2"], "TASK": ["0", "−2"], "r²SCAN": ["0", "−1", "−2"]}}, "charge_transition_levels_eV": {"bare": {"+1/0": {"HSE06": -0.11, "HISS": -0.06, "TASK": -0.37}, "0/−1": {"HSE06": 1.27, "HISS": 1.71, "TASK": 0.77, "r²SCAN": 0.94}}, "passivated": {"0/−1": {"HSE06": 2.32, "HISS": 2.43, "TASK": 2.55, "r²SCAN": 1.98}, "−1/−2": {"HSE06": 2.92, "HISS": 3.37, "TASK": 2.44, "r²SCAN": 2.52}}}, "agreement_of_the_functionals": {"spread_of_the_binding_energy_at_mid-gap": "0.16 eV, or 35% of HSE06's binding energy", "all_give_the_reaction_with_the_elements_one_sign": true}, "bare_at_mid-gap_in_HSE06": [{"charge": "−1", "net_spin_moment_mu_B": 0, "atoms": [{"atom": "C14", "bonds_angstrom": {"Si28": 1.824, "Si26": 1.85, "Si29": 1.853, "Al261": 2.332}, "bond_angles_degrees": [72.5, 107.5, 108.7, 108.9, 114.3, 134.2], "iao_charge": -1.11, "iao_charge_in_the_clean_stack": -0.97}], "new_bonds_angstrom": {"C14–Al261": 2.33, "O256–Al261": 2.27}, "largest_move_of_a_host_atom_angstrom": {"within 5 Å": 0.64, "beyond": 0.22}, "localised_orbitals": [{"eV": 0.4, "spin": "both", "filling": 1.0, "share_on_the_near_atoms": 0.59, "largest_shares": {"C14": 0.23, "C3": 0.05, "O168": 0.04}}], "included_correction_for_periodic_images_eV": 0.11}], "passivated_in_HSE06": [{"charge": "0", "net_spin_moment_mu_B": 0, "atoms": [{"atom": "S286", "bonds_angstrom": {"H287": 1.342, "C14": 1.75, "Al249": 2.33, "Al193": 2.447}, "bond_angles_degrees": [97.7, 99.5, 102.7, 104.8, 109.0, 136.6], "iao_charge": 0.4}, {"atom": "H287", "bonds_angstrom": {"S286": 1.342}, "iao_charge": 0.09}, {"atom": "C14", "bonds_angstrom": {"S286": 1.75, "Si26": 1.879, "Si28": 1.896, "Si29": 1.909}, "bond_angles_degrees": [95.8, 98.6, 112.8, 113.7, 114.9, 118.9], "iao_charge": -0.92, "iao_charge_in_the_clean_stack": -0.97}, {"atom": "O168", "bonds_angstrom": {"C3": 1.462, "Al176": 1.86, "Al214": 2.019}, "bond_angles_degrees": [89.3, 119.8, 150.8], "iao_charge": -0.64, "iao_charge_in_the_clean_stack": -0.62}, {"atom": "Al261", "bonds_angstrom": {"O225": 1.85, "O266": 1.856, "O229": 1.912, "C13": 2.123}, "bond_angles_degrees": [90.6, 100.7, 109.7, 111.4, 117.9, 120.7], "iao_charge": 1.17, "iao_charge_in_the_clean_stack": 1.19}, {"atom": "O178", "bonds_angstrom": {"Al251": 1.746, "Al249": 1.772, "Al207": 1.775}, "bond_angles_degrees": [111.3, 118.4, 129.4], "iao_charge": -0.9, "iao_charge_in_the_clean_stack": -0.9}, {"atom": "Al183", "bonds_angstrom": {"O256": 1.78, "O276": 1.785, "O252": 1.824, "O282": 1.973, "O240": 2.17}, "iao_charge": 1.34, "iao_charge_in_the_clean_stack": 1.34}, {"atom": "O212", "bonds_angstrom": {"Al222": 1.7, "Al209": 1.731, "Al207": 2.285}, "bond_angles_degrees": [89.4, 120.1, 145.3], "iao_charge": -0.93, "iao_charge_in_the_clean_stack": -0.92}], "new_bonds_angstrom": {"C14–S286": 1.75, "O168–Al214": 2.02, "O178–Al251": 1.75, "Al183–O240": 2.17, "Al183–O256": 1.78, "Al186–O272": 2.09, "Al193–S286": 2.45, "Al207–O212": 2.29, "O211–Al253": 2.07, "O229–Al261": 1.91, "Al234–O242": 2.19, "Al249–S286": 2.33, "S286–H287": 1.34}, "broken_bonds_angstrom": {"O168–Al261": 3.51, "O178–Al183": 2.89, "Al183–O212": 3.2, "Al188–O219": 2.81, "Al193–O256": 3.06, "O227–Al249": 2.94, "O229–Al251": 2.79, "O240–Al255": 2.67}, "largest_move_of_a_host_atom_angstrom": {"within 5 Å": 1.22, "beyond": 0.46}, "included_correction_for_periodic_images_eV": 0.0, "near_atoms_angstrom": {"S286": [-0.19, 0.33, -0.56], "H287": [0.86, -0.52, -0.56], "C14": [-0.67, 0.19, 1.12], "Si28": [0.63, -1.11, 1.58], "Si29": [-0.2, 1.94, 1.7], "C3": [2.37, -0.56, 0.98], "Al249": [1.01, 2.31, -0.84], "O256": [1.56, 1.07, -2.07], "C13": [0.17, -2.74, 0.74], "O168": [2.73, -0.77, -0.42], "Si26": [-2.43, -0.33, 1.52], "O266": [-1.32, -1.7, -1.96], "Al193": [-1.24, 0.03, -2.74], "Al261": [0.04, -2.82, -1.38], "O190": [-2.18, 1.39, -1.97], "O173": [-0.83, 3.11, -0.55], "Al176": [2.43, -0.51, -2.23], "O225": [1.47, -2.15, -2.35], "C43": [0.64, -1.04, 3.45], "C44": [-0.24, 1.94, 3.53], "O240": [-0.22, 0.89, -3.97], "C41": [-2.38, -0.29, 3.41], "O178": [1.91, 3.58, -1.68], "Al183": [1.84, 1.56, -3.76], "O276": [2.43, -0.09, -4.06], "Al214": [4.42, -1.79, -0.87], "O229": [-0.77, -4.31, -2.26], "O282": [3.65, 2.02, -3.14], "Al207": [3.66, 3.39, -1.88], "Al251": [0.91, 4.98, -1.96], "O252": [1.33, 2.96, -4.81], "O212": [3.49, 4.3, -3.97], "Al209": [2.61, 4.28, -5.47], "Al222": [5.16, 4.58, -3.97]}}, {"charge": "−1", "net_spin_moment_mu_B": 1, "atoms": [{"atom": "S286", "bonds_angstrom": {"Al193": 2.146, "Al261": 2.211}, "bond_angles_degrees": [114.2], "iao_charge": -0.31}, {"atom": "H287", "bonds_angstrom": {"O256": 0.981}, "iao_charge": 0.38}, {"atom": "C14", "bonds_angstrom": {"Si28": 1.832, "Si29": 1.832, "Si26": 1.843}, "bond_angles_degrees": [115.1, 116.5, 117.7], "iao_charge": -0.93, "iao_charge_in_the_clean_stack": -0.97}, {"atom": "O168", "bonds_angstrom": {"C3": 1.466, "Al176": 1.873, "Al214": 2.022}, "bond_angles_degrees": [91.7, 115.9, 152.4], "iao_charge": -0.64, "iao_charge_in_the_clean_stack": -0.62}, {"atom": "Al261", "bonds_angstrom": {"O266": 1.758, "O225": 1.835, "C13": 1.985, "S286": 2.211}, "bond_angles_degrees": [94.2, 97.0, 102.6, 102.8, 118.4, 132.8], "iao_charge": 1.06, "iao_charge_in_the_clean_stack": 1.19}, {"atom": "Al183", "bonds_angstrom": {"O282": 1.744, "O252": 1.81, "O212": 1.863, "O178": 1.894, "O256": 2.092}, "iao_charge": 1.34, "iao_charge_in_the_clean_stack": 1.34}, {"atom": "O276", "bonds_angstrom": {"Al228": 1.714, "Al176": 1.803}, "bond_angles_degrees": [125.7], "iao_charge": -0.94, "iao_charge_in_the_clean_stack": -0.87}, {"atom": "Al188", "bonds_angstrom": {"O216": 1.755, "O283": 1.792, "O235": 1.805, "O247": 1.818}, "bond_angles_degrees": [93.8, 97.7, 99.9, 107.7, 116.6, 141.4], "iao_charge": 1.34, "iao_charge_in_the_clean_stack": 1.3}], "new_bonds_angstrom": {"O166–Al249": 2.23, "O168–Al214": 2.02, "O178–Al251": 2.13, "Al183–O256": 2.09, "Al186–O272": 2.16, "Al193–S286": 2.15, "Al245–O266": 1.96, "O256–H287": 0.98, "Al261–S286": 2.21}, "broken_bonds_angstrom": {"O168–Al261": 3.1, "Al183–O276": 2.5, "Al188–O219": 2.79, "Al193–O256": 3.07, "Al193–O266": 3.75}, "largest_move_of_a_host_atom_angstrom": {"within 5 Å": 1.72, "beyond": 0.48}, "hirshfeld_spins": {"C14": 0.45, "S286": 0.16, "Al193": 0.08}, "hyperfine_couplings_MHz": [{"atom": "C14", "isotope": "C-13", "isotropic": 141.7, "principal_values": [86.4, 86.5, 252.2]}, {"atom": "S286", "isotope": "S-33", "isotropic": 205.3, "principal_values": [197.7, 200.6, 217.6]}, {"atom": "Al193", "isotope": "Al-27", "isotropic": 182.3, "principal_values": [172.4, 172.8, 201.6]}, {"atom": "Si29", "isotope": "Si-29", "isotropic": 26.6, "principal_values": [25.3, 26.5, 28.0]}], "localised_orbitals": [{"eV": 1.56, "spin": "up", "filling": 1.0, "share_on_the_near_atoms": 0.86, "largest_shares": {"C14": 0.41, "S286": 0.2, "Al193": 0.08}}, {"eV": 3.63, "spin": "down", "filling": 0.0, "share_on_the_near_atoms": 0.76, "largest_shares": {"C14": 0.35, "S286": 0.13, "Al193": 0.09}}], "included_correction_for_periodic_images_eV": 0.14}, {"charge": "−2", "net_spin_moment_mu_B": 0, "atoms": [{"atom": "S286", "bonds_angstrom": {"Al193": 2.096, "Al261": 2.221, "Al280": 2.264}, "bond_angles_degrees": [82.7, 117.9, 133.3], "iao_charge": -0.37}, {"atom": "H287", "bonds_angstrom": {"O256": 0.999}, "iao_charge": 0.38}, {"atom": "C14", "bonds_angstrom": {"Si29": 1.782, "Si28": 1.789, "Si26": 1.838}, "bond_angles_degrees": [111.6, 114.1, 114.7], "iao_charge": -1.22, "iao_charge_in_the_clean_stack": -0.97}, {"atom": "O168", "bonds_angstrom": {"C3": 1.464, "Al176": 1.848, "Al214": 1.986}, "bond_angles_degrees": [93.8, 119.6, 146.5], "iao_charge": -0.64, "iao_charge_in_the_clean_stack": -0.62}, {"atom": "Al261", "bonds_angstrom": {"O266": 1.749, "O225": 1.846, "C13": 1.947, "S286": 2.221}, "bond_angles_degrees": [81.6, 95.3, 102.6, 108.1, 121.5, 132.7], "iao_charge": 1.08, "iao_charge_in_the_clean_stack": 1.19}, {"atom": "Al188", "bonds_angstrom": {"O216": 1.75, "O283": 1.789, "O235": 1.816, "O247": 1.826}, "bond_angles_degrees": [92.5, 96.9, 102.8, 106.8, 118.2, 140.6], "iao_charge": 1.33, "iao_charge_in_the_clean_stack": 1.3}, {"atom": "O219", "bonds_angstrom": {"Al231": 1.731, "Al267": 1.798}, "bond_angles_degrees": [104.6], "iao_charge": -0.93, "iao_charge_in_the_clean_stack": -0.88}, {"atom": "Al193", "bonds_angstrom": {"O240": 1.712, "O190": 1.73, "O180": 1.781, "S286": 2.096}, "bond_angles_degrees": [90.9, 91.6, 103.8, 108.6, 115.9, 143.1], "iao_charge": 1.17, "iao_charge_in_the_clean_stack": 1.32}], "new_bonds_angstrom": {"O168–Al214": 1.99, "O178–Al251": 2.28, "Al193–S286": 2.1, "Al245–O266": 1.81, "O256–H287": 1.0, "Al261–S286": 2.22, "Al280–S286": 2.26}, "broken_bonds_angstrom": {"O168–Al261": 3.18, "Al188–O219": 2.83, "Al193–O256": 2.82, "Al193–O266": 4.25}, "largest_move_of_a_host_atom_angstrom": {"within 5 Å": 2.04, "beyond": 0.52}, "localised_orbitals": [{"eV": 2.01, "spin": "both", "filling": 1.0, "share_on_the_near_atoms": 0.84, "largest_shares": {"C14": 0.44, "S286": 0.13}}], "included_correction_for_periodic_images_eV": 0.47}], "hydrogen's_vibrations_in_r²SCAN": {"charge": "0", "stretches_with_only_that_bond's_atoms_moving_per_cm": [{"bond": "S286–H287", "length_angstrom": 1.343, "with_H": {"harmonic": 2558, "anharmonic_fundamental": 2413}, "with_D": {"harmonic": 1836, "anharmonic_fundamental": 1762}}]}, "higher_forms_with_the_passivant": {"charge 0": {"HSE06": [{"eV_higher": 0.11, "net_spin_moment_mu_B": 0, "new_bonds_angstrom": {"C14–S286": 1.78, "O168–H287": 1.04, "O178–Al251": 1.74, "Al183–O240": 2.05, "Al183–O256": 1.77, "Al186–O272": 2.09, "Al193–S286": 2.39, "O211–Al253": 2.06, "O229–Al261": 1.94, "Al234–O242": 2.15, "Al249–S286": 2.3, "O250–Al277": 2.25, "S286–H287": 1.75}, "broken_bonds_angstrom": {"O168–Al261": 3.24, "O178–Al183": 2.93, "Al183–O212": 3.25, "Al188–O219": 2.51, "Al193–O256": 3.04, "O227–Al249": 2.99, "O229–Al251": 2.81, "O240–Al255": 2.69}}], "r²SCAN": [{"eV_higher": 0.13, "net_spin_moment_mu_B": 0, "new_bonds_angstrom": {"C14–S286": 1.79, "O168–H287": 1.06, "O178–Al251": 1.74, "Al183–O240": 2.06, "Al183–O256": 1.77, "Al186–O272": 2.11, "Al193–S286": 2.38, "Al207–O212": 2.26, "O211–Al253": 2.08, "O229–Al261": 1.95, "Al234–O242": 2.16, "Al249–S286": 2.3, "O250–Al277": 2.24, "S286–H287": 1.71}, "broken_bonds_angstrom": {"O168–Al261": 3.23, "O178–Al183": 2.94, "Al183–O212": 3.25, "Al188–O219": 2.41, "Al193–O256": 3.05, "O227–Al249": 2.99, "O229–Al251": 2.78, "O240–Al255": 2.7}}, {"eV_higher": 0.19, "net_spin_moment_mu_B": 0, "new_bonds_angstrom": {"C14–S286": 1.77, "O166–Al249": 2.21, "O168–Al214": 2.02, "O178–Al251": 2.09, "Al183–O256": 1.93, "Al186–O272": 2.24, "Al193–S286": 2.6, "Al261–S286": 2.3, "S286–H287": 1.34}, "broken_bonds_angstrom": {"O168–Al261": 2.92, "Al188–O219": 2.44, "Al193–O256": 3.25}}, {"eV_higher": 0.23, "net_spin_moment_mu_B": 0, "new_bonds_angstrom": {"C14–S286": 1.77, "O166–Al249": 2.27, "O178–Al251": 2.05, "Al183–O256": 1.93, "Al186–O272": 2.24, "Al193–S286": 2.59, "Al261–S286": 2.28, "S286–H287": 1.34}, "broken_bonds_angstrom": {"Al193–O256": 3.25}}]}, "charge −1": {"HSE06": [{"eV_higher": 0.04, "net_spin_moment_mu_B": 1, "new_bonds_angstrom": {"O166–Al249": 2.14, "O168–Al214": 1.98, "O178–Al251": 2.2, "Al193–S286": 2.16, "Al245–O266": 1.94, "O256–H287": 0.99, "Al261–S286": 2.22}, "broken_bonds_angstrom": {"O168–Al261": 3.14, "Al188–O219": 2.76, "Al193–O256": 3.01, "Al193–O266": 3.85}}]}, "charge −2": {"HSE06": [{"eV_higher": 0.09, "net_spin_moment_mu_B": 0, "new_bonds_angstrom": {"O168–Al214": 2.05, "O178–Al251": 2.07, "Al183–O256": 2.19, "Al186–O272": 2.12, "Al193–S286": 2.09, "Al245–O266": 1.85, "O256–H287": 0.98, "Al261–S286": 2.22, "Al280–S286": 2.49}, "broken_bonds_angstrom": {"O168–Al261": 3.11, "Al183–O276": 2.61, "Al188–O219": 2.85, "Al193–O256": 3.08, "Al193–O266": 4.02}}], "r²SCAN": [{"eV_higher": 0.11, "net_spin_moment_mu_B": 0, "new_bonds_angstrom": {"O168–Al214": 2.05, "O178–Al251": 2.06, "Al183–O256": 2.19, "Al186–O272": 2.12, "Al193–S286": 2.08, "Al245–O266": 1.85, "O256–H287": 0.99, "Al261–S286": 2.22, "Al280–S286": 2.49}, "broken_bonds_angstrom": {"O168–Al261": 3.12, "Al183–O276": 2.52, "Al188–O219": 2.81, "Al193–O256": 3.08, "Al193–O266": 4.01}}]}}, "charges_tried_and_not_held_with_the_passivant": {"HSE06": {"+1": "a hole lay in the stack's own filled states, wholly or in part"}, "r²SCAN": {"+2": "a hole lay in the stack's own filled states, wholly or in part"}}, "run_times": ["r²SCAN relaxation in our DFT code, 7 runs (284 to 285 atoms): 49 to 166 s each on 16 vCPUs (AMD EPYC, Intel Xeon).", "search of the defect's forms with the learned potential PET-MAD, 3 runs (284 to 286 atoms): 430 to 615 s each on 16 vCPUs (AMD EPYC, Intel Xeon).", "r²SCAN single point with a search for lower states in our DFT code, 4 runs (284 to 285 atoms): 80 to 241 s each on 16 vCPUs (AMD EPYC, Intel Xeon).", "r²SCAN rough single points on the proposed forms in our DFT code, 4 runs (284 to 286 atoms): 71 to 185 s each on 16 vCPUs (Intel Xeon).", "HSE06 relaxation in our DFT code, 4 runs (284 to 285 atoms): 221 to 418 s each on 16 vCPUs (AMD EPYC, Intel Xeon).", "HSE06 single point with a search for lower states in our DFT code, 4 runs (284 to 285 atoms): 27 to 33 s each on one H200.", "HISS single point with a search for lower states in our DFT code, 4 runs (284 to 285 atoms): 41 to 77 s each on one H200.", "TASK single point with a search for lower states in our DFT code, 4 runs (284 to 285 atoms): 85 to 245 s each on 16 vCPUs (AMD EPYC, Intel Xeon).", "r²SCAN relaxation in our DFT code, 18 runs (285 to 286 atoms): 11 to 32 s each on one H100.", "relaxations with a learned potential, and not DFT, 8 runs (286 atoms): 7 to 29 s each on one shared H100.", "r²SCAN single point with a search for lower states in our DFT code, 4 runs (286 atoms): 11 to 14 s each on one H100.", "HSE06 relaxation in our DFT code, 7 runs (286 atoms): 17 to 72 s each on one H100.", "HSE06 single point with a search for lower states in our DFT code, 3 runs (286 atoms): 29 to 35 s each on one H100.", "HISS single point with a search for lower states in our DFT code, 3 runs (286 atoms): 46 to 51 s each on one H100.", "TASK single point with a search for lower states in our DFT code, 3 runs (286 atoms): 11 to 13 s each on one H100.", "r²SCAN displacements of hydrogen in our DFT code (286 atoms): 265 s on 16 vCPUs (AMD EPYC 9755)."]}